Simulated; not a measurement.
{"formula": "Rh2GaAl", "space_group": "P4/mmm", "property": "optical response and colour of a metal", "method": {"name": "r²SCAN", "program": "dft", "known_error": "In our tests on 21 metals, its reflectance near 633 nm missed the measured one by 4 percentage points in the median, but by 19 to 28 in copper, TiN and AuAl₂, and in an earlier test by 38 in VN."}, "notes": ["The spectrum is that of independent particles, without local fields or spin–orbit coupling. The free electrons' damping isn't calculated, but taken as 0.1 eV. The transitions between bands are smeared by 0.1 eV, and their lifetimes, which would smooth peaks and dips, are left out.", "A reflectance is a flat surface's at normal incidence, and the colour is that of its mirror reflection in daylight. They and ε are means over polarisations. The film is free-standing and has that mean ε, and the sunlight is AM1.5G. The sphere is far smaller than the wavelength, and a value for a range is a mean over photon energy. The dip is the lowest clear local minimum from 390 to 750 nm, and its place is only rough.", "The lowest plasmon is taken as the first energy at which ε₁ rises through zero with an ε₂ under 2, or under 5 if that zero is sharp. The strongest peak of energy loss can lie far higher. Over 8 eV ε₁ often grazes zero, so the plasmon can be many eV wide, and another zero could have counted. Its energy hasn't been tested against measurement."], "structure": {"cell": {"a": 2.991, "c": 5.972}, "sites": [["Rh", "2g", 0, 0, 0.2511], ["Ga", "1c", 0.5, 0.5, 0], ["Al", "1d", 0.5, 0.5, 0.5]], "relaxed_in": "r²SCAN", "starting_structure": "a calculated one from the Alexandria database"}, "values": {"unscreened_plasma_energy_of_free_electrons_eV": 4.93, "least_unscreened_plasma_energy_over_polarisations_eV": 4.62, "polarisation_of_plasmon_and_onset": "none, as they are those of the mean ε", "lowest_plasmon_eV": 19.74, "interband_onset_eV": null, "reflectance_percent": {"450 nm": 45, "550 nm": 41, "633 nm": 45, "650 nm": 46}, "permittivity_at_633_nm": {"ε1": 1.9, "ε2": 14}, "dip_in_reflectance": {"wavelength_nm": 550, "reflectance_percent": 41}, "interband_ε2": {"0.5 eV": 12, "0.75 eV": 23, "1 eV": 20, "1.25 eV": 18, "1.5 eV": 17, "2 eV": 13, "3 eV": 12, "5 eV": 5.0}, "colour_CIELAB": {"L*": 71, "a*": 3, "b*": -3, "C*": 4}, "sunlight_absorbed_by_an_opaque_piece_percent": 49, "daylight_through_a_10_nm_film_percent": 33, "width_of_hyperbolic_range_eV": 0.0, "absorption_of_a_small_sphere_in_water_um2_per_um3": {"400 to 700 nm": 16, "700 to 1350 nm": 7.6}, "mean_interband_ε2_from_800_to_2500_nm": 19}, "ground_state": {"method": "r²SCAN", "program": "dft", "energy_above_hull_meV_per_atom": 0, "magnetic_order": "none"}, "notes_on_the_results": {"notes": ["The free electrons' plasma energy is 4.93 eV (5.1 across c and 4.6 along c). The mean ε₁ first rises through zero at 1.37 eV, but with an ε₂ of 18 that is too damped to count as a plasmon. The lowest zero that is sharp, or has little loss, is the plasmon at 19.74 eV.", "Up to 8 eV, the mean ε₂ of the transitions between bands has local peaks of 23 at 0.8 eV, 15 at 2.6 eV and 11 at 6.4 eV. It is already over 1 at 0.3 eV, the lowest energy that is looked at, so no onset is given. A clear window, in which it stays under 1 just above the plasmon, is looked for only where the plasmon lies under 5 eV.", "Between 0.5 and 5 eV, a small sphere of it in water absorbs with its most prominent peak at 4.72 eV, where its cross-section for each volume is 57 μm² per μm³ and ε is 0.67 + 5.8i. The sphere's plasmon needs ε₁ near −3.5 and a small ε₂.", "From 3.82 eV to 3.95 eV, ε₁ is negative for one polarisation and positive for another, and that is the widest of several such stretches. But to count as hyperbolic it has to be larger in size than ε₂ in both, and no such range is 0.05 eV wide. Within that stretch it comes nearest at 3.88 eV, where ε is 0.20 + 10i across c and −0.21 + 10i along c."]}, "run_times": {"this_property": ["r²SCAN single point with independent-particle optics (4 atoms, 1,000 k-points, 54 bands, k·p interpolation between the k-points): 59 s on 4 vCPUs (AMD EPYC)."]}}